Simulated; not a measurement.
{"formula": "PtHg2", "space_group": "P4/mmm", "property": "sound speeds, the Debye temperature, and rough estimates of the thermal conductivity", "method": {"name": "Christoffel's equation for sound, starting from the crystal as relaxed in SCAN", "program": "VASP 6.6.1", "run_in": "SCAN", "by_quantity": ["Debye temperature, longitudinal speed of sound, transverse speed of sound: SCAN, from the elastic constants"], "in_general": "The elastic constants, from strained cells in the ground state's own method, give the speeds and the Debye temperature. Cahill's model gives the conductivity of a glass, and Slack's formula a rough one for the crystal, with no scattering calculated and the anharmonicity guessed from Poisson's ratio. In our test on 51 measured crystals, with r²SCAN's elastic constants, Slack's was typically off by a factor of 2.6, either way. The ground state's own program gives the stresses. Our own scripts fit the elastic constants to them, and apply the published formulas."}, "values": {"longitudinal_sound_speed_of_a_polycrystal_in_km/s": 3.07, "shear_sound_speed_of_a_polycrystal_in_km/s": 1.36, "Debye_mean_of_the_sound_speeds_in_km/s": 1.49, "highest_sound_speed_in_any_direction_in_km/s": 3.8, "lowest_sound_speed_in_any_direction_in_km/s": 0.82, "acoustic_impedance_of_a_polycrystal_in_MRayl": 46.4, "Debye_temperature_from_the_elastic_constants_in_K": 159, "least_lattice_thermal_conductivity_at_300_K_by_Cahill's_model_in_W/(m_K)": 0.4, "lattice_thermal_conductivity_at_300_K_by_Slack's_formula_in_W/(m_K)": null}, "structure": {"cell": {"a": 4.736, "c": 2.925}, "sites": [["Pt", "1a", 0, 0, 0], ["Hg", "2e", 0, 0.5, 0.5]], "relaxed_in": "SCAN", "starting_structure": "a measured one from the Crystallography Open Database"}, "notes_on_the_results": {"notes": ["Sound, from the elastic constants by VASP's SCAN: in a polycrystal 3.07 km/s lengthwise and 1.36 in shear, from a bulk modulus of 106 GPa, a shear modulus of 27.8 GPa and a density of 15.09 g/cm³. Its acoustic impedance is 46.4 MRayl.", "The three waves' speeds in km/s are 3.25, 1.29 and 0.82 along a; 3.80, 1.29 and 1.29 along c. Over all directions they range from 0.82 to 3.80.", "Debye temperature: 159 K, from a mean speed of 1.49 km/s, which is over the single crystal's directions and weights the slowest waves most.", "Cahill's model gives 0.40 W/(m K) at 300 K for the conductivity that its lattice would have as a glass, which is roughly the least that it could have.", "In SCAN it is a metal, whose electrons carry and scatter heat, so Slack's estimate is left out."]}, "run_times": {"this_calculation": ["The learned potential PET-OMat, finite-difference Hessian to precondition DFT's relaxation, 4 runs (3 atoms): 1 s each on 4 vCPUs (Intel Xeon), summing to 4 s.", "VASP, SCAN relaxation in a fixed cell for the elastic constants, 4 runs (3 atoms, 6,400 k-points, 1 step): 2.9 to 8.6 min each on 32 vCPUs, summing to 24 min.", "Together these used 13 vCPU-hours."]}}